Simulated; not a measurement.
{"formula": "Rb2UI2Br4", "space_group": "C2/m", "property": "magnetic ground state among collinear orders", "method": {"name": "r²SCAN+U (U = 1 eV on uranium)", "program": "dft", "known_error": "On oxides and halides of Ce and uranium we have tested it on only two measured magnets, which are too few to give its error."}, "notes": ["The moments are spins alone, and a site's is that within a sphere whose radius is about 0.4 of its atom's shortest bond.", "The values with spin–orbit coupling rest on a further run, with no atom moved and the spins started along c. All the others leave it out. A small change in an actinide's spin doesn't show that the coupling matters little.", "The moments on uranium are the spins alone, without the orbital moment, which opposes the spin and is usually as large or larger. The real moments on uranium, and their order, may be quite different, or they may vanish.", "In our tests on UO₂, CeO₂ and CeF₃, the gap in r²SCAN+U was about 1 to 3 eV too narrow (against the measured gaps in Chen and Kaltsoyannis, J. Phys. Chem. C 126, 11426, 2022; Lukens et al., Chemical Science, 2023; and Itoh et al., Journal of Luminescence, 2009)."], "caution": "Some of these results are doubtful; see the notes after them.", "values": {"magnetic_order": "ferromagnetic", "kind_of_order_is_decided_in_this_method": false, "net_moment_μB_per_formula_unit": 2.0, "magnetisation_T": 0.063, "site_moments_μB": {"U": 1.97}, "with_spin_orbit": {"sizes_of_spin_moments_μB": {"U": 1.86}, "net_spin_moment_μB_per_formula_unit": 1.91}, "without_it_on_the_same_k_points": {"sizes_of_spin_moments_μB": {"U": 1.97}, "net_spin_moment_μB_per_formula_unit": 2.0}, "list_of_orders": [{"order": "spins opposed in all of the U–U pairs at 7.85 Å, none at 8.02 Å and all at 8.09 Å", "energy_meV_per_magnetic_atom": -0.1}, {"order": "spins opposed in all of the U–U pairs at 7.85 Å, all at 8.02 Å and all at 8.09 Å", "energy_meV_per_magnetic_atom": -0.1}, {"order": "spins opposed in all of the U–U pairs at 7.85 Å, all at 8.02 Å and none at 8.09 Å", "energy_meV_per_magnetic_atom": 0.0}, {"order": "parallel spins", "energy_meV_per_magnetic_atom": 0}]}, "structure": {"cell": {"a": 14.244, "b": 7.847, "c": 8.024, "beta": 123.81}, "sites": [["Rb", "4i", 0.2487, 0, 0.786], ["U", "2a", 0, 0, 0], ["I", "4i", 0.2527, 0, 0.3258], ["Br", "8j", 0.0374, 0.2482, 0.797]], "relaxed_in": "r²SCAN+U (U = 1 eV on uranium)", "starting_structure": "a calculated one from the Alexandria database"}, "ground_state": {"method": "r²SCAN+U", "program": "dft", "energy_above_hull_meV_per_atom": 6}, "notes_on_the_results": {"notes": ["By their coarse meshes of k-points, the list's energies can be several meV off.", "The magnetic order is undecided, since the lowest states are too close to rank with confidence. One of them has opposed spins and no net moment, and the values are for another. The spins lie 7.8 Å or more apart and hardly couple, so they would be paramagnetic at all but the lowest temperatures.", "No state is clearly lower than this one, of those found from nine collinear starts. The list's distances and energies, per U, are from rougher runs with fewer k-points, on the structure relaxed from parallel spins. With the full k-points, and relaxed only where that promised a gain, the best other state lies 0.2 meV per U lower. That is so slight that parallel spins are shown by convention. In the rougher runs, an opposed order at +0.7 meV per U has a gap in r²SCAN+U that is 0.09 eV wider than parallel spins'. The list leaves out further states, from +0.1 up.", "An order of the f orbitals strains the crystal by up to 0.8% and shifts atoms by up to 0.07 Å, which is averaged out in the structure that is given.", "The electrons with a U may settle in several states, and this is the lowest that a search found in this cell. The orbitals with a U have less symmetry than the starting structure, and the atoms were free to follow. A run that starts from free atoms' orbitals, with high parallel spins, ends instead in another insulating state. That lies 7 meV per atom above the lowest state that a search of the orbitals finds, with both on a starting guess that a learned potential had relaxed and DFT hadn't."]}}